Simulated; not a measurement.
{"formula": "YRhIrGa2", "space_group": "I-4m2", "property": "plasma frequency and Fermi velocity", "method": {"name": "r²SCAN", "program": "The DFT code and BoltzTraP2 26.3.1", "known_error": "In our tests on 28 metals, its plasma frequencies missed the measured ones by 13% in the median and were mostly too high, most of all in the magnets Fe and FeSn, at 1.7 and 2.6 times the measured."}, "notes": ["BoltzTraP2 interpolated the bands from 210 irreducible k-points. The sums over the Fermi surface are at 300 K, without spin–orbit coupling. The plasma frequency is Drude's, unscreened. All electrons are taken to have one mean free path λ, which isn't calculated. Correlations that make electrons heavier are left out."], "values": {"plasma_frequency_eV": 4.87, "rms_fermi_velocity_1e5_m_per_s": 6.33, "resistivity_times_mean_free_path_1e-16_ohm_m2": 14.0, "lowest_plasma_frequency_eV": 4.21, "highest_plasma_frequency_eV": 5.97, "resistivity_times_mean_free_path_along_best_axis_1e-16_ohm_m2": 10.1, "resistivity_times_mean_free_path_along_worst_axis_1e-16_ohm_m2": 17.4}, "structure": {"cell": {"a": 4.227, "c": 9.888}, "sites": [["Y", "2a", 0, 0, 0], ["Rh", "2c", 0, 0.5, 0.25], ["Ir", "2d", 0, 0.5, 0.75], ["Ga", "4e", 0, 0, 0.3744]], "relaxed_in": "r²SCAN", "starting_structure": "a calculated one from the Alexandria database"}, "ground_state": {"method": "r²SCAN", "program": "dft", "energy_above_hull_meV_per_atom": 13, "magnetic_order": "none"}, "notes_on_the_results": {"notes": ["The plasma frequency is 4.21 eV in the ab plane and 5.97 along c, with a root mean square of 4.87. On their own k-mesh, these sums have 0.40 states per eV and atom at the Fermi level.", "The resistivity times λ is 17.4 × 10⁻¹⁶ Ω m² in the ab plane and 10.1 along c, with a harmonic mean of 14.0."]}, "run_times": {"this_property": ["r²SCAN single point with band energies, 3 runs (5 atoms, 512 k-points): from 11 s (bands at 89 k-points) to 21 s (bands at 320 k-points) on 4 vCPUs (AMD EPYC), summing to 45 s.", "BoltzTraP2, band interpolation and Boltzmann transport, 2 runs (5 atoms, 4 bands): 6 s (89 irreducible k-points) and 7 s (210 irreducible k-points) on 4 vCPUs (AMD EPYC).", "Together these used 3.9 vCPU-minutes."]}}